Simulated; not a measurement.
{"formula": "C12H8B2Br2O2", "space_group": "P2_1/c", "property": "electric field gradients and quadrupole couplings", "method": {"name": "r²SCAN+rVV10", "program": "dft", "known_error": "In our tests on 74 crystals, 83 quadrupole couplings of various elements lay typically 10% from the measured ones, and within 25% four times in five, though small ones can be far off."}, "notes": ["The gradients are for atoms at rest. Vzz is the tensor's principal value of largest size. A coupling is the size of eQVzz/h, for the isotope's tabulated quadrupole moment Q (Stone, IAEA, INDC(NDS)-0833, 2021). A site's number counts its element's sites in the structure's order.", "Our tests had no ²H. Where water or a CH₃, NH₃ or NH₄ group turns, a measured coupling is an average, and can be far smaller.", "The remaining notes are on the crystal's structure and ground state.", "In a crystal of molecules, the gap in r²SCAN+rVV10 was typically 35 to 45% narrower than by G₀W₀ in our tests."], "structure": {"cell": {"a": 8.937, "b": 3.848, "c": 17.956, "beta": 112.75}, "sites": [["C", "4e", 0.0578, 0.1716, 0.4138], ["C", "4e", 0.1004, 0.0908, 0.3492], ["C", "4e", 0.1708, 0.1712, 0.9817], ["C", "4e", 0.2561, 0.1657, 0.3548], ["C", "4e", 0.3274, 0.094, 0.9869], ["C", "4e", 0.3751, 0.1801, 0.9224], ["H", "4e", 0.0134, 0.5304, 0.7955], ["H", "4e", 0.064, 0.6143, 0.0902], ["H", "4e", 0.1383, 0.1054, 0.0322], ["H", "4e", 0.4501, 0.6823, 0.164], ["B", "4e", 0.4444, 0.5991, 0.5646], ["O", "4e", 0.3755, 0.6949, 0.6171], ["Br", "4e", 0.2951, 0.0421, 0.2598]], "relaxed_in": "r²SCAN+rVV10", "starting_structure": "a measured one from the Crystallography Open Database"}, "values": {"sites": {"C1": {"Vzz_1e21_V_per_m2": 3.37, "asymmetry": 0.14}, "C2": {"Vzz_1e21_V_per_m2": 2.81, "asymmetry": 0.25}, "C3": {"Vzz_1e21_V_per_m2": 3.45, "asymmetry": 0.06}, "C4": {"Vzz_1e21_V_per_m2": -3.76, "asymmetry": 0.66}, "C5": {"Vzz_1e21_V_per_m2": 3.86, "asymmetry": 0.49}, "C6": {"Vzz_1e21_V_per_m2": 3.27, "asymmetry": 0.73}, "H1": {"Vzz_1e21_V_per_m2": 2.87, "asymmetry": 0.06, "isotope": "2H", "quadrupole_coupling_size_MHz": 0.198, "highest_NQR_line_MHz": 0.152}, "H2": {"Vzz_1e21_V_per_m2": 2.8, "asymmetry": 0.05, "isotope": "2H", "quadrupole_coupling_size_MHz": 0.194, "highest_NQR_line_MHz": 0.148}, "H3": {"Vzz_1e21_V_per_m2": 2.87, "asymmetry": 0.04, "isotope": "2H", "quadrupole_coupling_size_MHz": 0.198, "highest_NQR_line_MHz": 0.151}, "H4": {"Vzz_1e21_V_per_m2": 3.92, "asymmetry": 0.07, "isotope": "2H", "quadrupole_coupling_size_MHz": 0.271, "highest_NQR_line_MHz": 0.207}, "B": {"Vzz_1e21_V_per_m2": 3.64, "asymmetry": 0.32, "isotope": "11B", "quadrupole_coupling_size_MHz": 3.57, "highest_NQR_line_MHz": 1.81}, "O": {"Vzz_1e21_V_per_m2": 10.1, "asymmetry": 0.08, "isotope": "17O", "quadrupole_coupling_size_MHz": 6.25, "highest_NQR_line_MHz": 1.87}, "Br": {"Vzz_1e21_V_per_m2": 68.9, "asymmetry": 0.07, "Vzz_axis": "towards a neighbouring C", "isotope": "79Br", "quadrupole_coupling_size_MHz": 514, "highest_NQR_line_MHz": 257}}}, "ground_state": {"method": "r²SCAN+rVV10", "program": "dft", "energy_above_hull_meV_per_atom": 257, "magnetic_order": "none"}, "notes_on_the_results": {"notes": ["Among the atoms of Br, Vzz lies along 2 different directions.", "By Löwdin's projections, Br's p orbital along the axis of Vzz holds 1.23 electrons, and the two across it 1.92 each on average. These counts move charge from anions to cations, so they compare only between sites with like neighbours, and to about 0.03 electron. In our tests such counts followed large changes of a gradient, but not always those of about 10%."]}, "run_times": {"this_property": ["r²SCAN+rVV10 single point with electric field gradients (52 atoms, 80 k-points): 18 s on 16 vCPUs (AMD EPYC).", "r²SCAN+rVV10 single point (52 atoms, 80 k-points): 16 s on 16 vCPUs (AMD EPYC).", "Together these used 9.1 vCPU-minutes."]}}